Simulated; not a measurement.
{"formula": "Mg23Al30", "space_group": "R-3", "property": "Bader charges", "method": {"name": "r²SCAN, with Bader's analysis of the density", "program": "our DFT code", "known_error": "In our tests on over 100 crystals, our DFT code's and VASP's mean charges of an element differed by 0.01 e in the median, and by about 0.3 e at most, in perchlorates, where our DFT code's match a calculation with all the electrons."}, "notes": ["Sites are numbered by element in the order of the structure's list, and are given only where an element's atoms differ by 0.05 e or more.", "A Bader charge is not an oxidation state: in a salt it's usually smaller, and in an alloy it also counts how the atoms share the space.", "Our own script averages the atoms' charges, and gives any maximum of the density on a bond between two like atoms of a non-metal or metalloid to those atoms.", "Electrons between the atoms, as in an electride, count as an atom's unless the density has a maximum there."], "structure": {"cell": {"a": 12.675, "c": 21.542}, "sites": [["Mg", "3a", 0, 0, 0], ["Mg", "6c", 0, 0, 0.1639], ["Mg", "6c", 0, 0, 0.4231], ["Mg", "18f", 0.0294, 0.2609, 0.8183], ["Mg", "18f", 0.0438, 0.2628, 0.3753], ["Mg", "18f", 0.0647, 0.5078, 0.6268], ["Al", "18f", 0.0171, 0.1324, 0.7014], ["Al", "18f", 0.0328, 0.2199, 0.2287], ["Al", "18f", 0.0364, 0.2655, 0.6041], ["Al", "18f", 0.0722, 0.221, 0.0961], ["Al", "18f", 0.0889, 0.8519, 0.5016]], "relaxed_in": "r²SCAN", "starting_structure": "a calculated one from the Materials Project"}, "values": {"mean_charges_e": {"Mg": 1.46, "Al": -1.12}, "charges_of_unlike_sites_e": {"Mg1": 1.19, "Mg2": 1.46, "Mg3": 1.53, "Mg4": 1.44, "Mg5": 1.5, "Mg6": 1.46, "Al1": -0.92, "Al2": -1.17, "Al3": -0.92, "Al4": -1.78, "Al5": -0.81}, "mean_basin_volumes_Å3": {"Mg": 7.5, "Al": 27.6}}, "ground_state": {"method": "r²SCAN", "program": "our DFT code", "energy_above_hull_meV_per_atom": 1, "magnetic_order": "none"}, "run_times": {"this_property": ["Our DFT code, r²SCAN single point with Bader charges (53 atoms, 108 k-points): 48 s on 16 vCPUs (AMD EPYC)."]}}